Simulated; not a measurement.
{"formula": "Zn5SeS4", "space_group": "I-4m2", "property": "point defect", "of": {"defect": "interstitial H"}, "method": {"name": "r²SCAN supercell at one k-point, searched from several starting structures in PBEsol, corrected for its size, and set against HSE06's band edges", "program": "VASP 6.6.1, with our DFT code for the band edges and the permittivity, and pydefect 0.10.1 for the correction", "known_error": "Hydrogen's levels were 0.07 eV from measured ones on average in eight semiconductors, though in wide gaps it came out deep where a shallow state is also seen; formation energies were 0.5 eV off for Schottky and Frenkel pairs, nearly all in halides, and a like calculation of neutral oxygen vacancies was 0.8 eV off."}, "notes": ["H₂ is taken as no richer than at 1000 K and 1 bar, and all else is at 0 K. Steam and hydrogen's other gaseous compounds are counted only as solids at 0 K, so in a crystal that hydrogen reduces easily the true formation energy is higher.", "Only its likeliest places were calculated, so a lower one may have been missed. Only the nearest neighbours are listed, so longer bonds may be left out. HSE06 often makes so wide a gap too narrow, by a few tenths of an eV or, in the widest, by over 2 eV, so levels may lie further from one edge or both than is given, and one just inside the true gap may be missed. The edges' error also passes into the formation energies of charged states, and of those with a shallow or localised carrier.", "The remaining notes are on the crystal's structure and ground state.", "The gap in r²SCAN is typically 20 to 30% too narrow, by our tests."], "values": {"host_band_gap_eV": 3.05, "stable_charges": [1, -1], "transition_levels": [{"charges": "+1/-1", "above_valence_band_eV": 1.88, "below_conduction_band_eV": 1.16}], "formation_energy_with_fermi_level_at_valence_band_top_eV": {"+1": 0.59, "-1": 4.35}, "formation_energy_with_fermi_level_in_mid_gap_eV": 2.11, "growth_for_these_energies": {"favours_the_defect": "most", "chemical_potentials_from_elements_at_0_K_eV": {"H": -0.71}, "in_equilibrium_with": ["H₂ gas at 1000 K and 1 bar"]}}, "structure": {"cell": {"a": 3.851, "c": 27.201}, "sites": [["Zn", "2a", 0, 0, 0], ["Zn", "4e", 0, 0, 0.1957], ["Zn", "4e", 0, 0, 0.4022], ["Se", "2c", 0, 0.5, 0.25], ["S", "4f", 0, 0.5, 0.0489], ["S", "4f", 0, 0.5, 0.6468]], "relaxed_in": "r²SCAN", "starting_structure": "a calculated one from the Materials Project"}, "ground_state": {"method": "r²SCAN", "program": "our DFT code", "energy_above_hull_meV_per_atom": 6, "magnetic_order": "none"}, "notes_on_the_results": {"notes": ["Charges from +1 to −1 were calculated, in a supercell of 90 atoms whose images lie 11.6 Å apart. There, at one mean-value k-point, away from Γ, VASP relaxed 13 defect structures with PBEsol, and then, with r²SCAN, the best at each charge that the defect held. A relaxation stops, often at its first step in the second functional, once it is predicted to gain under 4 meV more in the first or 8 meV in the second, and that gain is counted. One that runs out of steps may have up to 50 meV left. The size correction (after Kumagai and Oba) uses a static permittivity of 8.7.", "Aligned by the mean electrostatic potential, HSE06's valence-band top lies 0.41 eV below r²SCAN's, and its conduction-band bottom 0.20 eV above r²SCAN's, whose gap is 2.43 eV with the supercell's settings. Unless it is said below, a deep level stays put while those edges move, so its depth changes by that edge's shift.", "The level (+1/−1) takes more than one electron at once (negative U), and there the charge 0 lies 0.34 eV higher with its electron self-trapped (and its self-interaction taken out).", "At a charge of +1, it has 1 S at 1.35 Å, and one Zn atom has moved 0.8 Å away from it. At a charge of −1, it has 2 Zn at 1.77 Å.", "The following capture's numbers are only for information, and aren't settled, since one of its two states is never stable. At a charge of 0 the defect can capture a hole from the valence-band top, which frees 2.23 eV. The atoms then move, by 3.7 amu^½ Å in mass-weighted distance, and give 1.14 eV to phonons, so the emission peaks at 1.09 eV. Of that relaxation, 0.10 eV is the correction for the cell's size, mostly for the ions' polarisation beyond it. The motion and its forces are only those within the cell. By the forces that set off that motion, the phonons' mean energy is 150 meV, and so the Huang–Rhys factor is 7.6. That makes the band 0.97 eV wide at half its height in the cold, and 0.98 eV at 300 K. The two states' parabolas cross 0.26 eV up, which is the classical barrier to capture without light. Any error in HSE06's gap passes into these energies. This capture is at the level (+1/0), 2.23 eV above the valence-band top and 0.82 eV below the conduction-band bottom. That isn't among the levels above, since the state at a charge of 0 misses being stable by 0.34 eV where it comes nearest. In that state the electron traps itself. 35% of its orbital is on one S, with 24% on one Zn and 14% on one H nearby. The S's bond to H, of 1.35 Å, lengthens by 0.29 Å, and its 3 bonds to Zn, of 2.41 Å, shorten by 0.09 Å. The S moves 0.22 Å relative to those neighbours.", "With the Fermi level at the valence-band top, the formation energy is 2.81 eV at a charge of 0. By these runs that charge is never stable."]}, "run_times": {"this_property": ["Our DFT code, r²SCAN single point (10 atoms, 49 k-points): 9 s on 4 vCPUs (AMD EPYC).", "Our DFT code, HSE06 single point (10 atoms, 49 k-points): 41 s on 16 vCPUs (AMD EPYC).", "Our DFT code, r²SCAN single point with band energies (10 atoms, 144 k-points, bands at 4 k-points): 14 s on 4 vCPUs (AMD EPYC).", "Our DFT code, r²SCAN DFPT Γ-point phonons, permittivity and Born charges with their ground state (10 atoms, 81 k-points, further k-points of its own for the field's response): 33 s on 16 vCPUs (AMD EPYC).", "pydefect, finite-size charge corrections, 17 runs: 2 to 4 s each on 4 vCPUs, summing to 41 s.", "Its runs, timed or not, include those on the perfect crystal, and any on an element, but not those behind its hull of competing phases."]}}